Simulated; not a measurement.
{"formula": "Nb2MoFe", "space_group": "P4/mmm", "property": "magnetic ground state among collinear orders", "method": {"name": "r²SCAN", "program": "dft", "known_error": "On metals of V to Ni other than oxides and halides in our tests, it told rightly whether a magnet has a net moment or is an antiferromagnet in 82 of 96, made strong magnets' net moments 14% too large on average, and gave moments to 13 of 22 that have no magnetic order. Its competing phases and elements may have used any of our builds. Put on one zero, their energies agreed within 0.13 meV per atom in nine of ten, but about one magnetic run in fifty ended in another state."}, "notes": ["The moments are spins alone, and a site's is that within a sphere whose radius is about 0.4 of its atom's shortest bond.", "The polarisation is averaged over about 0.1 eV.", "Moments that are too large can reverse the polarisation's sign, as they do in iron.", "r²SCAN puts the magnetic metals Cr, Fe and Co too low in energy beside many of their compounds, so one that has been made can seem unstable, most of all where that element is among its competing phases.", "In our tests r²SCAN made most magnetic metals' net moments too large, a few by over half. A weak moment can be several times too large, and even a large one may not be real."], "caution": "Some of these results are doubtful; see the notes after them.", "structure": {"cell": {"a": 3.194, "c": 6.196}, "sites": [["Nb", "2g", 0, 0, 0.2545], ["Mo", "1c", 0.5, 0.5, 0], ["Fe", "1d", 0.5, 0.5, 0.5]], "relaxed_in": "r²SCAN", "starting_structure": "a calculated one from the Alexandria database"}, "values": {"magnetic_order": "ferromagnetic", "kind_of_order_is_decided_in_this_method": true, "net_moment_μB_per_formula_unit": 1.33, "magnetisation_T": 0.24, "site_moments_μB": {"Nb": -0.31, "Mo": 0.12, "Fe": 2.24}, "spin_polarisation_at_fermi_level_percent": 18, "list_of_orders": [{"order": "parallel spins", "energy_meV_per_magnetic_atom": 0}, {"order": "spins opposed in none of the Fe–Fe pairs at 3.20 Å and half at 6.19 Å", "energy_meV_per_magnetic_atom": 27}, {"order": "spins opposed in none of the Fe–Fe pairs at 3.20 Å and all at 6.19 Å", "energy_meV_per_magnetic_atom": 48}, {"order": "spins opposed in half of the Fe–Fe pairs at 3.20 Å and all at 6.19 Å", "energy_meV_per_magnetic_atom": 115}, {"order": "spins opposed in all of the Fe–Fe pairs at 3.20 Å and none at 6.19 Å", "energy_meV_per_magnetic_atom": 184}]}, "ground_state": {"method": "r²SCAN", "program": "dft", "energy_above_hull_meV_per_atom": 64}, "notes_on_the_results": {"notes": ["By their coarse meshes of k-points, the list's energies can be several meV off.", "The opposed moments on Nb are too small to count in the order's name, and over 0.5 μB they would make it ferrimagnetic.", "This is the lowest state found from 13 collinear starts. The list's distances and energies, per Fe, are from rougher runs with fewer k-points, on the structure relaxed from parallel spins. With the two compared states relaxed and with the full k-points, the best other state of short period (spins opposed in none of the pairs at 3.20 Å and all at 6.19 Å) lies 46 meV per Fe higher. An order that turns over less often, as with two layers up and two down, or unevenly, as with one spin in four, lies closer to parallel spins, at +27 meV per Fe in the rougher runs, but isn't counted as the best other state. The list leaves out further states, from +118 up."]}}